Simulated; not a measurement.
{"formula": "Pd5Se2", "space_group": "C2/c", "property": "plasma frequency and Fermi velocity", "method": {"name": "r²SCAN", "program": "The DFT code and BoltzTraP2 26.3.1", "known_error": "In our tests on 28 metals, its plasma frequencies missed the measured ones by 13% in the median and were mostly too high, most of all in the magnets Fe and FeSn, at 1.7 and 2.6 times the measured."}, "notes": ["BoltzTraP2 interpolated the bands from 1842 irreducible k-points. The sums over the Fermi surface are at 300 K, without spin–orbit coupling. The plasma frequency is Drude's, unscreened. All electrons are taken to have one mean free path λ, which isn't calculated. Correlations that make electrons heavier are left out."], "values": {"plasma_frequency_eV": 2.68, "rms_fermi_velocity_1e5_m_per_s": 2.95, "resistivity_times_mean_free_path_1e-16_ohm_m2": 21.6, "lowest_plasma_frequency_eV": 2.53, "highest_plasma_frequency_eV": 2.88, "resistivity_times_mean_free_path_along_best_axis_1e-16_ohm_m2": 18.7, "resistivity_times_mean_free_path_along_worst_axis_1e-16_ohm_m2": 23.6}, "structure": {"cell": {"a": 13.715, "b": 6.074, "c": 5.536, "beta": 94.31}, "sites": [["Pd", "4e", 0, 0.1591, 0.25], ["Pd", "8f", 0.1024, 0.4484, 0.9536], ["Pd", "8f", 0.2198, 0.1538, 0.2577], ["Se", "8f", 0.1155, 0.1726, 0.6312]], "relaxed_in": "r²SCAN", "starting_structure": "a calculated one from the Alexandria database"}, "ground_state": {"method": "r²SCAN", "program": "dft", "energy_above_hull_meV_per_atom": 38, "magnetic_order": "none"}, "notes_on_the_results": {"notes": ["The plasma frequency is 2.88 eV at 28° from the normal to the ab plane, 2.62 along b and 2.53 at 7° from [10−1], with a root mean square of 2.68. On their own k-mesh, these sums have 0.52 states per eV and atom at the Fermi level.", "The resistivity times λ is 18.7 × 10⁻¹⁶ Ω m² at 29° from the normal to the ab plane, 23.4 along b and 23.6 at 8° from [10−1], with a harmonic mean of 21.6."]}, "run_times": {"this_property": ["r²SCAN single point with band energies, 9 runs (14 atoms, 192 k-points): from 18 s (bands at 95 k-points) to 76 s (bands at 320 k-points) on 16 vCPUs, summing to 7.0 min.", "BoltzTraP2, band interpolation and Boltzmann transport, 4 runs (14 atoms, 7 bands): from 3 s (95 irreducible k-points) to 13 s (1,842 irreducible k-points) on 4 vCPUs (Intel Xeon), summing to 22 s.", "Together these used 1.9 vCPU-hours."]}}